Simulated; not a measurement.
{"formula": "(C4H6O6)(C4H4N2)", "space_group": "P1", "property": "refractive index and optical absorption", "method": {"name": "r²SCAN+rVV10 by independent particles, moved to HSE06's gap, without excitons, local fields, phonons or spin–orbit coupling", "program": "dft", "known_error": "In our tests on three crystals of molecules or rare-gas atoms the refractive index was 6 to 9% too high, partly because their relaxed cells are denser than the measured ones."}, "notes": ["Local fields, which are strong in a molecule or a molecular ion, would lower the index most along its bonds, and can halve the birefringence, though they hardly changed a carbonate's.", "The onsets rest on HSE06's gap, which is too narrow in such crystals, and leave out excitons, which lower a real edge and so take back much of that error, or reverse it. In our two tests, that gap lay 0.3 and 0.4 eV above the measured edge of absorption.", "Coordinates of k are in the reciprocal axes of the conventional cell.", "The remaining notes are on the crystal's structure and ground state.", "In a crystal of molecules, the gap in r²SCAN+rVV10 was typically 35 to 45% narrower than by G₀W₀ in our tests."], "structure": {"cell": {"a": 4.815, "b": 5.304, "c": 9.377, "alpha": 93.84, "beta": 104.36, "gamma": 96.78}, "sites": [["C", "1a", 0, 0, 0], ["C", "1a", 0.0658, 0.7427, 0.1892], ["C", "1a", 0.3297, 0.3497, 0.5664], ["C", "1a", 0.4354, 0.6485, 0.7988], ["C", "1a", 0.4906, 0.2261, 0.4665], ["C", "1a", 0.5702, 0.494, 0.6984], ["C", "1a", 0.8269, 0.1337, 0.0669], ["C", "1a", 0.8956, 0.8785, 0.2562], ["H", "1a", 0.0446, 0.0458, 0.8962], ["H", "1a", 0.0159, 0.5557, 0.5476], ["H", "1a", 0.1641, 0.5864, 0.2403], ["H", "1a", 0.2081, 0.1956, 0.608], ["H", "1a", 0.2557, 0.6309, 0.9607], ["H", "1a", 0.5841, 0.2155, 0.2794], ["H", "1a", 0.6829, 0.3508, 0.7586], ["H", "1a", 0.6885, 0.8076, 0.6148], ["H", "1a", 0.722, 0.287, 0.0159], ["H", "1a", 0.8534, 0.8335, 0.3604], ["O", "1a", 0.1511, 0.5135, 0.4898], ["O", "1a", 0.3399, 0.5129, 0.8945], ["O", "1a", 0.4203, 0.874, 0.7894], ["O", "1a", 0.4546, 0.3054, 0.3347], ["O", "1a", 0.6512, 0.0698, 0.511], ["O", "1a", 0.773, 0.6557, 0.6492], ["N", "1a", 0.1139, 0.8029, 0.0603], ["N", "1a", 0.7748, 0.0717, 0.1939]], "relaxed_in": "r²SCAN+rVV10", "starting_structure": "a measured one from the Crystallography Open Database"}, "values": {"refractive_index_at_long_wavelengths": 1.65, "electronic_permittivity": 2.73, "refractive_index_at_589_nm": 1.68, "refractive_index_at_589_nm_by_polarisation": {"at 47° from a": 1.49, "at 41° from c": 1.73, "at 37° from b": 1.79}, "birefringence_at_long_wavelengths": 0.281, "birefringence_at_589_nm": 0.302, "abbe_number": 38, "onset_of_direct_absorption_at_1_per_μm_eV": 4.52, "onset_above_band_gap_eV": 0.15, "onset_of_direct_absorption_at_10_per_μm_eV": 5.51, "direct_absorption_at_589_nm_per_μm": 0, "efficiency_of_an_ideal_solar_cell_0.5_μm_thick_by_direct_absorption_percent": 0.0}, "ground_state": {"method": "r²SCAN+rVV10", "program": "dft", "energy_above_hull_meV_per_atom": 233, "magnetic_order": "none"}, "notes_on_the_results": {"notes": ["Every transition is moved up by 1.30 eV, which makes the least direct gap 4.52 eV, as in HSE06. The band gap in HSE06 is 4.37 eV, and without phonons nothing is absorbed between the two.", "The transition across r²SCAN+rVV10's least direct gap, at a point near k = (0.31, 0.06, −0.66), is weak: its Kane energy 2|p|²/m is 0.06 eV, as a mean over polarisations. The first transition at that point whose mean Kane energy is 1 eV or more lies 2.92 eV higher.", "The polarisations' onsets lie close together: their spread, from where one reaches 1 per μm to where all do, is 0.03 eV.", "Up to 12 eV, the mean ε₂, smoothed by 0.1 eV, has 6 peaks, of which the lowest in energy and the most prominent are 3.1 at 5.6 eV, 1.9 at 6.4 eV, 1.9 at 8.2 eV and 2.4 at 9.0 eV.", "The remaining notes are on the crystal's structure and ground state.", "Its volume ends 8% smaller than in the measured structure from which it began. The calculation leaves out thermal and zero-point expansion.", "Another structure of this formula, a measured one (COD 2015322) in space group P2_1/c, made of separate C₄H₅O₃N molecules, lies 16 meV per atom below the crystal."]}, "run_times": {"this_property": ["HSE06 single point with band energies (26 atoms, 24 k-points, bands at 5 k-points): 30 s on 16 vCPUs (Intel Xeon).", "r²SCAN+rVV10 single point with independent-particle optics (26 atoms, 84 k-points, 104 bands, k·p interpolation between the k-points): 32 s on 16 vCPUs (Intel Xeon).", "r²SCAN+rVV10 single point with independent-particle optics (26 atoms, 84 k-points, 1 k-point for the optics, 36 empty bands): 13 s on 16 vCPUs (AMD EPYC).", "Together these used 20 vCPU-minutes."]}}